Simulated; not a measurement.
{"formula": "SrBiCoRuO6", "space_group": "Pc", "property": "Mössbauer parameters", "of": {"nucleus": "99Ru"}, "method": {"name": "r²SCAN", "program": "dft", "known_error": "In our tests its isomer shifts missed 11 measured ones by 0.06 mm/s on average, of a range of 1.9."}, "notes": ["The parameters are for atoms at rest. Velocities are for the γ ray of 89.4 keV. They are calculated without the U, on the structure and in the magnetic order that r²SCAN+U gave. The coupling is eQVzz, for the excited level's tabulated quadrupole moment Q of +231 mb (Stone, IAEA, INDC(NDS)-0833, 2021).", "The hyperfine field rests on the calculated magnetic order, leaves out its orbital and dipolar parts, which can be as large, and isn't given as a value. In our tests on two oxides, with parallel spins, it was 0.9 and 2.9 times the measured one.", "The isomer shift is against Ru metal, from the density at the nucleus by a straight line that is fitted to the measured shifts of 11 sites. Four of those are complex ions, which we calculated in salts of our own choice. We haven't compared this nucleus's calculated couplings with measured ones.", "Spin–orbit coupling is left out, which can move the gradients at and beside Bi. In our tests it moved some heavy elements' by next to nothing, and Bi's in Bi₂Se₃ by over half.", "The gradients are those of the magnetic state, whose order, uneven filling of the orbitals or slight distortion can give a site a gradient or an asymmetry that the structure's symmetry forbids.", "The gradient at Ru depends on how its open d shell is filled, which spin–orbit coupling, left out here, can change. In our tests on four salts of Fe with nearly degenerate d orbitals, the splittings were mostly 1.6 to 3 times too large.", "The remaining notes are on the crystal's structure and ground state.", "The magnetic orders were compared without spin–orbit coupling, which is strong on Ru, and can change which is lowest.", "r²SCAN+U can choose the wrong magnetic order, or give one to a crystal that really has none."], "caution": "The crystal's structure or ground state is in some doubt; see the notes after the results.", "structure": {"cell": {"a": 5.488, "b": 5.705, "c": 9.631, "beta": 124.61}, "sites": [["Sr", "2a", 0, 0.2108, 0], ["Bi", "2a", 0.4824, 0.3166, 0.4763], ["Co", "2a", 0.2569, 0.2424, 0.7479], ["Ru", "2a", 0.7648, 0.2426, 0.2545], ["O", "2a", 0.0512, 0.4414, 0.2407], ["O", "2a", 0.0944, 0.2307, 0.4972], ["O", "2a", 0.4685, 0.2843, 0.0123], ["O", "2a", 0.5127, 0.0542, 0.2928], ["O", "2a", 0.598, 0.4825, 0.7965], ["O", "2a", 0.9224, 0.0306, 0.7154]], "relaxed_in": "r²SCAN+U (U = 2.3 eV on Co)", "starting_structure": "a calculated one from the Alexandria database"}, "values": {"sites": {"Ru": {"isomer_shift_mm_per_s": -0.03, "quadrupole_coupling_mm_per_s": -0.35, "Vzz_1e21_V_per_m2": -4.56, "asymmetry": 0.13, "Vzz_axis": "towards a neighbouring O", "contact_hyperfine_field_T": null}}}, "ground_state": {"method": "r²SCAN+U", "program": "dft", "energy_above_hull_meV_per_atom": 7, "magnetic_order": "antiferromagnetic"}, "notes_on_the_results": {"notes": ["At Ru the calculation gives a contact hyperfine field of size 44.3 T.", "By Löwdin's projections, Ru's d orbitals hold 6.03 electrons, and dxy + dx²−y² − (dxz + dyz)/2 − dz² is −0.02, with z along the axis of Vzz. These counts move charge from anions to cations, so they compare only between sites with like neighbours, and to about 0.03 electron. A positive imbalance makes Vzz more positive, but uneven p orbitals, which aren't counted, often outweigh it.", "The remaining notes are on the crystal's structure and ground state.", "The electrons with a U may settle in several states, and this is the lowest that a search found in this cell.", "The crystal has moments on Ru, which has no U, and in our tests on such compounds the gap in r²SCAN+U was typically a third of HSE06's."]}, "run_times": {"this_property": ["r²SCAN single point, 3 runs (40 atoms, spin-polarised): from 2.1 min to 2.7 min (both of those: 75 k-points) on 16 vCPUs (AMD EPYC), summing to 7.1 min.", "r²SCAN single point with electric field gradients (40 atoms, 75 k-points, spin-polarised): 2.4 min on 16 vCPUs (AMD EPYC).", "Together these used 2.5 vCPU-hours."]}}